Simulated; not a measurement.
{"formula": "Cu2ZnSnTeSe3", "space_group": "Cm", "property": "electronic permittivity and Born charges", "method": {"name": "HSE06 perturbation theory, with the ions held, on the structure from r²SCAN+rVV10", "program": "dft", "known_error": "In our tests of HSE06 on 19 crystals without moments, the electronic permittivity was typically 2% from the measured one, and at worst 35% too low."}, "notes": ["HSE06, or a U, can also open a gap in a crystal that is really a metal, and an insulator's response then doesn't apply to it.", "The structure's stability wasn't tested in HSE06.", "The remaining notes are on the crystal's structure and ground state.", "The ground state's two gaps alone don't show whether spin–orbit coupling has inverted the bands.", "r²SCAN+rVV10 puts Cu's and Ag's filled d levels too high, so such a compound's gap is typically 0.6 to 1.1 eV too narrow, and can close."], "caution": "Some of these results are doubtful; see the notes after them.", "values": {"electronic_permittivity": null, "refractive_index": null, "principal_refractive_indices": null, "birefringence": null, "reflectance_below_the_gap": null, "electronic_polarisability_Å3_per_formula_unit": null, "electronic_permittivity_tensor": null, "born_charges_e": null}, "structure": {"cell": {"a": 8.192, "b": 8.128, "c": 7.076, "beta": 125.21}, "sites": [["Cu", "4b", 0, 0.2362, 0], ["Zn", "2a", 0.5027, 0, 0.5233], ["Sn", "2a", 0.0185, 0, 0.5169], ["Te", "2a", 0.6073, 0, 0.2358], ["Se", "2a", 0.1361, 0, 0.2477], ["Se", "4b", 0.1408, 0.258, 0.7822]], "relaxed_in": "r²SCAN+rVV10", "starting_structure": "a calculated one from the Open Quantum Materials Database"}, "ground_state": {"method": "r²SCAN+rVV10", "program": "dft", "energy_above_hull_meV_per_atom": 30, "magnetic_order": "none"}, "notes_on_the_results": {"notes": ["The numbers that follow are only as calculated, and are too unsure to count as results. The response to a field didn't converge with the k-points of our usual mesh, and no finer one was run.", "Electronic permittivity ε∞, with the ions held: 8.43 along b, and from 8.39 to 8.99 in the plane of a and c, with a mean of 8.60. Well below the gap and above the vibrations, the mean gives a refractive index of 2.933, and the birefringence is 0.103.", "Born charges in e, as means over directions: Cu +0.93, Zn +2.20 (principal values +1.88, +2.30 and +2.42), Sn +2.88, Te −1.35 (principal values −2.03, −1.22 and −0.81), Se1 −1.88 (principal values −2.52, −1.86 and −1.25), Se2 −1.86 (principal values −2.63, −1.65 and −1.29).", "The crystal has no gap in r²SCAN+rVV10, and a separate run found one of 0.53 eV in HSE06. Band gap in HSE06, with spin–orbit coupling: 0.44 eV, against 0.53 eV without it.", "Where the gap without exact exchange is narrow or closed, as it is here, HSE06's electronic permittivity can be far off."]}, "run_times": {"this_property": ["HSE06 single point (8 atoms, 45 k-points): 22 s on 16 vCPUs (AMD EPYC).", "HSE06 DFPT permittivity and Born charges with their ground state (8 atoms, 45 k-points): 24 min on 16 vCPUs (AMD EPYC).", "Together these used 6.5 vCPU-hours."]}}